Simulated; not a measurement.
{"title": "First ligand exchange, on β-Si₃N₄(0001) with 6.0 NH₂ and 6.0 NH per nm²: SiMe(NMe₂)₃ binds at N–H and loses NMe₂ as HNMe₂", "sort": "first ligand exchange", "process": "Steps of this sort occur in a precursor's half-cycle of atomic layer deposition. These molecules and this surface are one of many combinations that were calculated for comparison, and need not be a working process.", "equation": "N–H* + SiMe(NMe₂)₃ → N–SiMe(NMe₂)₂* + HNMe₂", "notation": "A star marks what is bound to the surface. Me is methyl and NMe₂ is dimethylamido.", "surface": "β-Si₃N₄(0001) with 6.0 NH₂ and 6.0 NH per nm²", "molecules": ["SiMe(NMe₂)₃, tris(dimethylamino)(methyl)silane", "HNMe₂, dimethylamine"], "series": [{"series": "on several surfaces: SiMe(NMe₂)₃ binds at X–H and loses NMe₂ as HNMe₂", "what_changes": "the surface", "here": "β-Si₃N₄(0001) with 6.0 NH₂ and 6.0 NH per nm²"}, {"series": "on β-Si₃N₄(0001) with 6.0 NH₂ and 6.0 NH per nm²: MMe(NMe₂)₃ binds at N–H and loses NMe₂ as HNMe₂", "what_changes": "the central atom M", "here": "Si"}, {"series": "on β-Si₃N₄(0001) with 6.0 NH₂ and 6.0 NH per nm²: SiMeL₃ binds at N–H and loses L as HL", "what_changes": "the ligand L", "here": "NMe₂"}, {"series": "on β-Si₃N₄(0001) with 6.0 NH₂ and 6.0 NH per nm²: a precursor of Si binds at N–H and loses NMe₂ as HNMe₂", "what_changes": "the rest of the precursor", "here": "SiMe(NMe₂)₃"}], "method": {"slab": "The slab was cut from the bulk crystal, with five atomic planes. Its lowest layers are held at the bulk's places, and their cut bonds are capped with H. Its top was annealed with the learned potential PET-MAD-S 1.6, and r²SCAN+rVV10 then chose among several forms. The cell has r²SCAN+rVV10's own lattice constants. The crystal's own narrow channels run straight through the slab, to its held back. For this record DFT relaxed all but the 60 held atoms of the slab's 159 (Si₄₅N₆₉H₄₅), in a periodic cell of 13.16 by 13.16 Å at 120° (1.50 nm²) that is 27.5 Å high.", "dft": "Plane-wave PAW DFT in our DFT code, with a cutoff of 510 eV (around which the plane waves fade out), the Γ point alone, Gaussian smearing of 0.01 eV and a dipole correction. Each gas is one molecule in a box, at the same cutoff. Structures were converged on r²SCAN+rVV10's own forces, to 0.03 eV/Å unless a doubt says otherwise, by our optimiser, in which a learned potential only chooses the next point. Each energy is then a single point with a search for lower electronic states, magnetic ones included. The values in HSE06-D3(BJ), rev-vdW-DF2, RPBE and ωB97M-V are such single points on r²SCAN+rVV10's structures, and not those methods' own minima or saddles. RPBE has no dispersion term, so can put a state that dispersion binds, as it does a large adsorbed molecule, far too high.", "search": "Paths were searched with the potential PET-MAD (PET-MAD-S 1.6, learned from r²SCAN without spin), with D3(BJ) added. From 8 choices of reacting atoms it relaxed 272 poses with the bonds half made, tried to climb from 33 of them to saddles, and drove the bonds from 20 other starts, and found 30 paths, repeats included. The choices were of these sorts: at an NH₂ bonded to one Si, with that group's own hydrogen; at an NH bonded to two Si, with that group's own hydrogen; at an NH₂ bonded to one Si, whose proton is passed on by an NH bonded to two Si; at an NH bonded to two Si, whose proton is passed on by an NH₂ bonded to one Si. A second learned potential made 177 further searches for saddles and relaxed 200 poses of the adsorbed gas. 8 of the lowest paths were then tried in DFT. The record gives one that runs downhill from the gas if there is one, and otherwise the lowest, preferring those without side reactions. Each saddle has a negative curvature in DFT, and was followed down on both sides. A lower path, or another reaction altogether, may exist. Any barrier between the gas and the path's start wasn't searched for in DFT.", "clusters": "A value “on a cluster” is the slab's in ωB97M-V, plus the named method's less ωB97M-V's on C7H26N4Si2, which is cut from each structure around the reacting atoms, with H on its 3 cut bonds. A gas is its own cluster. Those runs are our DFT code's, all-electron and scalar-relativistic, with the functionals in x2c-TZVPPall with added diffuse functions, and with no counterpoise correction. CCSD(T) is on restricted Hartree–Fock orbitals, with a frozen core and frozen natural orbitals, in x2c-TZVPPall, and MP2 adds the step to x2c-QZVPPall with diffuse functions, without extrapolating. Whatever the cluster leaves out, such as most of a molecule's binding by dispersion, stays the hybrid's. As a test of the cut, the change from r²SCAN+rVV10 to ωB97M-V in the barrier differs by 0.03 eV between cluster and slab, or 1% of that value.", "zero_point_terms": "They are harmonic, from the vibrations of 20 atoms at and around the reacting bonds, with all the others held. Each is for r²SCAN+rVV10's own states, and needn't suit a method whose value is between others. None is given for a value whose free molecule isn't wholly among those atoms.", "warnings": "The optimiser's points go through the program's interface for dynamics, which can warn of a trajectory's energy whenever the search jumps to an unrelated structure. A real change of electronic state at a given structure shows against its single point, and is then listed as a doubt."}, "known_errors": ["This sort of step missed our check against measurements. Against 4 measured apparent activation energies, of silanes with silica's OH and of water with Al–CH₃, with zero-point terms added, r²SCAN+rVV10 was off by 0.27 eV on average (31% of their mean size), and too low in 2. On the same structures the error was 0.26 eV (30%) in HSE06-D3(BJ), 0.28 eV (33%) in rev-vdW-DF2, 0.48 eV (56%) in RPBE. Of 5 differences over 0.3 eV between those cases, r²SCAN+rVV10 had the right sign in 3, and was off by 0.45 eV (55%) on average. One reference was measured in supercritical CO₂, and one is our slope through two measured rates. No barrier of a metal precursor, or on a nitride, was checked. As a rough test of energies, one molecule's ligand exchanges in r²SCAN+rVV10 released this share of a whole cycle's measured heat, which includes the film's condensation: 72% for Al₂O₃.", "In 97 random steps of this kind, searched with one potential, a second search with twice the tries found a path more than 0.1 eV lower, or one with no barrier, in 16, where barriers averaged 0.9 eV. Three slower ones hadn't ended, and neither search can find a mechanism that wasn't among its routes.", "On our structures, mostly of non-metals, VASP's single points repeated 133 of r²SCAN+rVV10's barriers to 0.008 eV on average (1% of their mean size), and 159 reaction energies to 0.012 eV (1%). A finer k-mesh moved such values by under 0.01 eV on average (under 1%), and by 0.17 eV at most.", "Energies are electronic ones, extrapolated to no smearing, with no zero-point, thermal or entropy terms and no spin–orbit coupling. They hold for this slab and coverage, and the slab's size wasn't varied for this case."], "reacting_bonds": {"site_and_mechanism": "at an NH₂ bonded to one Si, with that group's own hydrogen", "bonds_to_form": ["H137–N175", "Si160–N134"], "bonds_to_break": ["N134–H137"], "bonds_free_to_break_or_stay": ["Si160–N175"]}, "outcome": "One saddle was found on the path.", "values": [{"quantity": "barrier", "definition": "The energy of the saddle less that of the adsorbed complex. The path itself starts 0.11 eV above the latter, and no barrier between those two was calculated.", "eV": {"r²SCAN+rVV10": 2.07, "CCSD(T) on a cluster": 2.08, "HSE06-D3(BJ)": 2.1, "rev-vdW-DF2": 2.04, "RPBE": 2.68, "ωB97M-V": 2.06}, "agreement": "The slab's 4 methods with dispersion span 0.06 eV, or 3% of r²SCAN+rVV10's value.", "zero_point_term_to_add_eV": {"r²SCAN+rVV10": 0.06}}, {"quantity": "saddle's energy from the gas", "definition": "The energy of the saddle less that of the reactants apart. It's negative where the saddle lies below the gas's level.", "eV": {"r²SCAN+rVV10": 1.4, "CCSD(T) on a cluster": 1.38, "HSE06-D3(BJ)": 1.39, "rev-vdW-DF2": 1.49, "RPBE": 3.13, "ωB97M-V": 1.36}, "agreement": "The slab's 4 methods with dispersion agree on the sign, and span 0.13 eV, or 9% of r²SCAN+rVV10's value. RPBE, without dispersion, has the same sign as r²SCAN+rVV10."}, {"quantity": "reverse barrier", "definition": "The energy of the saddle less that of the path's end.", "eV": {"r²SCAN+rVV10": 2.15, "CCSD(T) on a cluster": 2.21, "HSE06-D3(BJ)": 2.27, "rev-vdW-DF2": 2.09, "RPBE": 2.45, "ωB97M-V": 2.17}, "agreement": "The slab's 4 methods with dispersion span 0.18 eV, or 8% of r²SCAN+rVV10's value.", "zero_point_term_to_add_eV": {"r²SCAN+rVV10": 0.06}}, {"quantity": "largest rise", "definition": "Each method's own largest rise from one state to a later one, between the reactants and the products, among the states that it calculated. In r²SCAN+rVV10 it's from the adsorbed complex to the saddle.", "eV": {"r²SCAN+rVV10": 2.07, "CCSD(T) on a cluster": 2.08, "HSE06-D3(BJ)": 2.1, "rev-vdW-DF2": 2.04, "RPBE": 3.13, "ωB97M-V": 2.06}, "agreement": "The slab's 4 methods with dispersion span 0.06 eV, or 3% of r²SCAN+rVV10's value.", "zero_point_term_to_add_eV": {"r²SCAN+rVV10": 0.06}}, {"quantity": "adsorption energy", "definition": "The energy of the adsorbed complex less that of the reactants apart. It's negative where the gas binds, before it reacts. Only places near the reacting sites were searched.", "eV": {"r²SCAN+rVV10": -0.66, "CCSD(T) on a cluster": -0.7, "HSE06-D3(BJ)": -0.71, "rev-vdW-DF2": -0.55, "RPBE": 0.45, "ωB97M-V": -0.7}, "agreement": "The slab's 4 methods with dispersion agree on the sign, and span 0.16 eV, or 24% of r²SCAN+rVV10's value. RPBE, without dispersion, has the opposite sign to r²SCAN+rVV10."}, {"quantity": "reaction energy", "definition": "The energy of the products apart less that of the reactants apart. It's negative where the step releases energy. The surface after was relaxed from this path's end, and may not be in its lowest form.", "eV": {"r²SCAN+rVV10": -0.39, "CCSD(T) on a cluster": -0.46, "HSE06-D3(BJ)": -0.52, "rev-vdW-DF2": -0.29, "RPBE": 0.48, "ωB97M-V": -0.44}, "agreement": "The slab's 4 methods with dispersion agree on the sign, and span 0.23 eV, or 59% of r²SCAN+rVV10's value. RPBE, without dispersion, has the opposite sign to r²SCAN+rVV10."}, {"quantity": "reaction energy before anything leaves", "definition": "The energy of the path's end less that of the reactants apart.", "eV": {"r²SCAN+rVV10": -0.75, "CCSD(T) on a cluster": -0.83, "HSE06-D3(BJ)": -0.88, "rev-vdW-DF2": -0.6, "RPBE": 0.68, "ωB97M-V": -0.81}, "agreement": "The slab's 4 methods with dispersion agree on the sign, and span 0.28 eV, or 37% of r²SCAN+rVV10's value. RPBE, without dispersion, has the opposite sign to r²SCAN+rVV10."}, {"quantity": "desorption energy of what leaves", "definition": "The energy of the products apart less that of the path's end. It includes the surface's relaxation afterwards, and no barrier to it was searched for.", "eV": {"r²SCAN+rVV10": 0.36, "CCSD(T) on a cluster": 0.37, "HSE06-D3(BJ)": 0.36, "rev-vdW-DF2": 0.32, "RPBE": -0.2, "ωB97M-V": 0.37}, "agreement": "The slab's 4 methods with dispersion agree on the sign, and span 0.05 eV, or 14% of r²SCAN+rVV10's value. RPBE, without dispersion, has the opposite sign to r²SCAN+rVV10.", "zero_point_term_to_add_eV": {"r²SCAN+rVV10": -0.03}}], "notes": ["Where two minima follow each other on the path, the saddle between them wasn't located. They can differ in conformation or in bonding.", "A separate search over sites and conformers found no product of this equation alone that lies more than 0.05 eV below this path's.", "No rate is given, since the barrier or the vibrations that were calculated don't support one."], "states": {"about": "All of these are r²SCAN+rVV10's, unless a key names another method. An atom's number is its place in the cell, and a bonded neighbour is any atom within about 1.3 times the sum of the covalent radii, which at a saddle can be a mere contact. Energies count from the surface before the step, with any arriving gas far away. An imaginary wavenumber is from DFT's curvature along a direction that the optimiser's model gave, so its size is a lower limit. Stiff vibrations are the harmonic ones above 1300 cm⁻¹, of the atoms around the reacting bonds alone. A slab's gap and edges are those of the whole thin slab at its k-points, surface states and underside included, so they aren't the material's own. Where a molecule has no bound empty level, its LUMO is a state of its box. The dipole is the whole cell's, and is positive where its positive end is on top.", "in_order": [{"state": "the surface before the step", "is": "a minimum", "lengths_Å": {"N134–H137": 1.01}, "stiff_vibrations_per_cm": [1536, 3524, 3625], "bonded_neighbours_Å": {"N134": "H140 1.01, H137 1.01, Si86 1.73", "H137": "N134 1.01"}, "bader_charges_e": {"N134": -1.57, "H137": 0.36}, "gap_eV": {"r²SCAN+rVV10": 3.73, "HSE06-D3(BJ)": 4.21}, "band_edges_from_the_vacuum_eV": {"r²SCAN+rVV10": {"highest_filled": -4.25, "lowest_empty": -0.52}, "HSE06-D3(BJ)": {"highest_filled": -4.84, "lowest_empty": -0.63}}, "dipole_e_Å": 0.76}, {"state": "the arriving gas", "is": "a molecule of SiC₇H₂₁N₃", "lengths_Å": {"Si160–N175": 1.72}, "bonded_neighbours_Å": {"Si160": "N175 1.72, N184 1.72, N166 1.72, C161 1.87", "N175": "C176 1.45, C174 1.45, Si160 1.72"}, "bader_charges_e": {"Si160": 3.15, "N175": -1.53}, "homo_lumo_gap_eV": {"r²SCAN+rVV10": 4.65, "HSE06-D3(BJ)": 5.03}}, {"state": "the adsorbed complex", "is": "a minimum off the path, the lowest that was found with the gas whole, which may lie at another site", "energy_eV": -0.66, "lengths_Å": {"Si160–N175": 1.72, "N166–H137": 2.21, "H168–H155": 2.02}, "bonded_neighbours_Å": {"H137": "N134 1.02", "H155": "N152 1.01", "Si160": "N184 1.72, N175 1.72, N166 1.73, C161 1.87", "N166": "C165 1.45, C167 1.45, Si160 1.73", "H168": "C165 1.10", "N175": "C174 1.45, C176 1.45, Si160 1.72"}, "bader_charges_e": {"H137": 0.4, "H155": 0.36, "Si160": 3.15, "N166": -1.53, "H168": -0.02, "N175": -1.53, "sum over the atoms from the gas": 0.0}, "gap_eV": {"r²SCAN+rVV10": 3.63, "HSE06-D3(BJ)": 4.1}, "dipole_e_Å": 0.74}, {"state": "the path's start", "is": "a minimum", "energy_eV": -0.55, "lengths_Å": {"H137–N175": 2.47, "Si160–N134": 3.74, "N134–H137": 1.01, "Si160–N175": 1.73}}, {"state": "the saddle", "is": "a saddle", "energy_eV": 1.4, "lengths_Å": {"H137–N175": 1.04, "Si160–N134": 2.48, "N134–H137": 1.96, "Si160–N175": 1.89}, "angles_deg": {"N134–H137–N175": 121, "Si160–N175–H137": 101, "H137–N134–Si160": 62, "N175–Si160–N134": 73}, "imaginary_wavenumber_per_cm": 112, "bonded_neighbours_Å": {"N134": "H140 1.02, Si86 1.69", "H137": "N175 1.04", "Si160": "N166 1.70, N184 1.77, N175 1.89, C161 1.86", "N175": "H137 1.04, C174 1.47, C176 1.48, Si160 1.89"}, "bader_charges_e": {"N134": -1.83, "H137": 0.48, "Si160": 3.08, "N175": -1.33}, "gap_eV": {"r²SCAN+rVV10": 3.29, "HSE06-D3(BJ)": 3.76}, "dipole_e_Å": 0.94}, {"state": "intermediate 1", "is": "a minimum", "energy_eV": 1.2, "lengths_Å": {"H137–N175": 1.03, "Si160–N134": 1.93, "N134–H137": 2.3, "Si160–N175": 2.01}}, {"state": "the path's end", "is": "a minimum", "energy_eV": -0.75, "lengths_Å": {"H137–N175": 1.02, "Si160–N134": 1.72, "N134–H137": 4.73, "Si160–N175": 4.89}, "bonded_neighbours_Å": {"N134": "H140 1.03, Si160 1.72, Si86 1.72", "H137": "N175 1.02", "Si160": "N134 1.72, N166 1.73, N184 1.74, C161 1.88", "N175": "H137 1.02, C176 1.45, C174 1.45"}, "bader_charges_e": {"N134": -2.04, "H137": 0.37, "Si160": 3.15, "N175": -1.05}, "gap_eV": {"r²SCAN+rVV10": 3.76, "HSE06-D3(BJ)": 4.29}, "dipole_e_Å": 0.5}, {"state": "the surface after the step", "is": "a minimum", "lengths_Å": {"Si160–N134": 1.72}, "stiff_vibrations_per_cm": [1446, 1455, 3013, 3084, 3102, 3257], "bonded_neighbours_Å": {"N134": "H140 1.03, Si160 1.72, Si86 1.73", "Si160": "N134 1.72, N184 1.74, N166 1.74, C161 1.88"}, "bader_charges_e": {"N134": -2.05, "Si160": 3.15}, "gap_eV": {"r²SCAN+rVV10": 3.7, "HSE06-D3(BJ)": 4.18}, "band_edges_from_the_vacuum_eV": {"r²SCAN+rVV10": {"highest_filled": -4.34, "lowest_empty": -0.64}, "HSE06-D3(BJ)": {"highest_filled": -4.92, "lowest_empty": -0.74}}, "dipole_e_Å": 0.69}, {"state": "the leaving gas", "is": "a molecule of C₂H₇N", "lengths_Å": {"H137–N175": 1.01}, "bonded_neighbours_Å": {"H137": "N175 1.01", "N175": "H137 1.01, C174 1.45, C176 1.45"}, "bader_charges_e": {"H137": 0.34, "N175": -1.03}, "homo_lumo_gap_eV": {"r²SCAN+rVV10": 5.15, "HSE06-D3(BJ)": 5.61}}]}, "structures": {"about": "Positions in Å of the reacting groups and the atoms that hold them, with the vacuum along +z. The slab is periodic in its plane, so two bonded atoms may be printed a cell apart. The minima and saddles are r²SCAN+rVV10's.", "the path's start": "Si86 1.54 9.81 13.02; N134 2.12 8.98 14.41; H137 2.21 9.48 15.28; H140 1.89 8.00 14.54; Si160 1.83 8.34 18.08; C161 0.19 8.04 17.24; H162 -0.14 7.02 17.43; H163 0.30 8.16 16.16; H164 -0.61 8.71 17.56; C165 3.06 5.89 17.85; N166 3.11 7.31 17.56; C167 4.19 7.66 16.65; H168 2.82 5.30 16.95; H169 4.03 5.53 18.23; H170 2.30 5.68 18.60; H171 4.12 7.11 15.70; H172 5.16 7.41 17.10; H173 4.17 8.72 16.43; C174 1.44 11.01 17.32; N175 2.35 9.95 17.70; C176 3.53 10.47 18.37; H177 1.03 11.56 18.18; H178 1.97 11.74 16.69; H179 0.61 10.62 16.73; H180 4.10 11.13 17.70; H181 3.27 11.05 19.27; H182 4.19 9.65 18.67; C183 0.39 8.22 20.47; N184 1.62 7.96 19.75; C185 2.73 7.74 20.65; H186 0.15 7.38 21.14; H187 -0.45 8.34 19.78; H188 0.45 9.12 21.10; H189 2.93 8.61 21.29; H190 2.54 6.89 21.31; H191 3.64 7.53 20.08", "the saddle": "Si86 1.55 9.78 13.14; N134 2.12 9.04 14.55; H137 3.09 10.33 15.66; H140 2.01 8.03 14.45; Si160 1.97 8.81 17.02; C161 0.18 8.53 16.59; H162 -0.36 8.06 17.42; H163 0.14 7.89 15.71; H164 -0.34 9.46 16.33; C165 2.91 6.30 17.52; N166 3.14 7.58 16.88; C167 4.36 7.65 16.12; H168 2.75 5.50 16.79; H169 3.77 6.01 18.15; H170 2.03 6.35 18.17; H171 4.41 6.88 15.35; H172 5.24 7.52 16.78; H173 4.44 8.60 15.61; C174 1.89 11.55 16.77; N175 2.86 10.44 16.66; C176 4.06 10.73 17.48; H177 1.55 11.61 17.81; H178 2.37 12.48 16.49; H179 1.06 11.34 16.11; H180 4.55 11.61 17.05; H181 3.75 10.91 18.50; H182 4.74 9.88 17.45; C183 0.67 9.50 19.46; N184 1.84 9.00 18.77; C185 2.88 8.66 19.71; H186 0.22 8.74 20.11; H187 -0.10 9.83 18.76; H188 0.92 10.36 20.10; H189 3.18 9.52 20.33; H190 2.55 7.87 20.40; H191 3.77 8.30 19.18", "the path's end": "Si86 1.52 9.81 13.05; N134 1.95 8.92 14.46; H137 5.50 11.41 16.32; H140 1.83 7.92 14.22; Si160 1.79 9.14 16.16; C161 0.61 7.84 16.80; H162 1.05 6.86 16.61; H163 -0.37 7.84 16.33; H164 0.47 7.92 17.88; C165 3.44 9.02 18.34; N166 3.34 8.90 16.89; C167 4.24 7.87 16.40; H168 3.32 8.05 18.84; H169 4.41 9.44 18.62; H170 2.67 9.69 18.72; H171 4.02 6.88 16.82; H172 5.27 8.11 16.66; H173 4.18 7.79 15.31; C174 6.05 13.08 17.34; N175 5.86 11.64 17.25; C176 7.07 10.90 17.53; H177 6.31 13.35 18.36; H178 6.85 13.46 16.67; H179 5.13 13.60 17.08; H180 7.92 11.17 16.88; H181 7.38 11.09 18.56; H182 6.88 9.83 17.43; C183 -0.10 10.86 17.23; N184 1.24 10.70 16.69; C185 2.15 11.73 17.15; H186 -0.13 10.71 18.32; H187 -0.80 10.15 16.77; H188 -0.49 11.87 17.02; H189 1.91 12.70 16.70; H190 2.08 11.86 18.25; H191 3.18 11.46 16.92"}, "run_times": ["search for the step's paths with the learned potential PET-MAD and D3(BJ) (191 atoms): 11,446 s on 16 vCPUs (AMD EPYC).", "first guesses at the step's saddles with the learned potential PET-MAD and D3(BJ) (191 atoms): 1,050 s on 16 vCPUs (Intel Xeon).", "searches for saddles and their ends with a learned potential, and not DFT, 3 runs (191 atoms): 57 to 349 s each on one shared H100.", "turning groups about their bonds, with no energies: 6 s on 4 vCPUs (Intel Xeon).", "relaxations with a learned potential, and not DFT, 2 runs (181 to 191 atoms): 28 to 87 s each on one shared H100.", "checks of the proposed structures with the learned potential PET-MAD and D3(BJ), 2 runs (191 atoms): 94 to 506 s each on 8 vCPUs (AMD EPYC).", "r²SCAN+rVV10 relaxation in our DFT code, with the learned potential PET-MAD choosing the steps, 10 runs (159 to 191 atoms): 34 to 162 s each on 16 vCPUs (AMD EPYC, Intel Xeon).", "r²SCAN+rVV10 single point in our DFT code, with a search for lower electronic states, 14 runs (159 to 191 atoms): 48 to 160 s each on 16 vCPUs (AMD EPYC, Intel Xeon).", "r²SCAN+rVV10 relaxation of a molecule in our DFT code, with the learned potential PET-MAD choosing the steps (32 atoms): 35 s on 16 vCPUs (Intel Xeon).", "r²SCAN+rVV10 single point of a molecule in our DFT code, with a search for lower electronic states (32 atoms): 93 s on 16 vCPUs (Intel Xeon).", "r²SCAN+rVV10 search for saddles and their ends in our DFT code, with the learned potential PET-MAD choosing the steps, 2 runs (191 atoms): 649 to 1,245 s each on 16 vCPUs (AMD EPYC, Intel Xeon).", "search for the lowest product with the learned potential PET-MAD and D3(BJ) (191 atoms): 1,350 s on 16 vCPUs (AMD EPYC).", "r²SCAN+rVV10 relaxation of a molecule in our DFT code, with the learned potential PET-MAD choosing the steps, 2 runs (10 atoms): 27 to 38 s each on 8 vCPUs (AMD EPYC, Intel Xeon).", "r²SCAN+rVV10 single point of a molecule in our DFT code, with a search for lower electronic states, 2 runs (10 atoms): 24 to 31 s each on 8 vCPUs (AMD EPYC, Intel Xeon).", "rev-vdW-DF2 single point of a molecule in our DFT code, with a search for lower electronic states (32 atoms): 59 s on 16 vCPUs (Intel Xeon Platinum 8259CL).", "RPBE single point of a molecule in our DFT code, with a search for lower electronic states (32 atoms): 29 s on 16 vCPUs (Intel Xeon).", "HSE06-D3(BJ) single point of a molecule in our DFT code, with a search for lower electronic states (32 atoms): 112 s on 16 vCPUs (AMD EPYC).", "ωB97M-V single point of a molecule in our DFT code, with a search for lower electronic states (32 atoms): 119 s on 16 vCPUs (Intel Xeon).", "rev-vdW-DF2 single point of a molecule in our DFT code, with a search for lower electronic states (10 atoms): 24 s on 8 vCPUs (AMD EPYC).", "RPBE single point of a molecule in our DFT code, with a search for lower electronic states (10 atoms): 21 s on 8 vCPUs (AMD EPYC).", "HSE06-D3(BJ) single point of a molecule in our DFT code, with a search for lower electronic states (10 atoms): 24 s on 8 vCPUs (AMD EPYC).", "ωB97M-V single point of a molecule in our DFT code, with a search for lower electronic states (10 atoms): 56 s on 8 vCPUs (AMD EPYC).", "rev-vdW-DF2 single point in our DFT code, with a search for lower electronic states (159 atoms): 31 s on 16 vCPUs (AMD EPYC).", "RPBE single point in our DFT code, with a search for lower electronic states (159 atoms): 21 s on 16 vCPUs (AMD EPYC).", "HSE06-D3(BJ) single point in our DFT code, with a search for lower electronic states (159 atoms): 18 s on one H200.", "ωB97M-V single point in our DFT code, with a search for lower electronic states (159 atoms): 23 s on one H200.", "rev-vdW-DF2 single points on 4 structures in our DFT code, with a search for lower electronic states (191 atoms): 345 s on 16 vCPUs (AMD EPYC).", "RPBE single points on 4 structures in our DFT code, with a search for lower electronic states (191 atoms): 243 s on 16 vCPUs (Intel Xeon).", "HSE06-D3(BJ) single points on 4 structures in our DFT code, with a search for lower electronic states (191 atoms): 1,147 s on 16 vCPUs (Intel Xeon).", "ωB97M-V single points on 4 structures in our DFT code, with a search for lower electronic states (191 atoms): 3,266 s on 16 vCPUs (Intel Xeon).", "r²SCAN+rVV10 force constants by finite differences in our DFT code, 6 runs (32 to 191 atoms): 237 to 1,813 s each on 16 vCPUs (AMD EPYC, Intel Xeon).", "r²SCAN+rVV10 force constants by finite differences in our DFT code (10 atoms): 257 s on 8 vCPUs (AMD EPYC).", "single points of a molecule or a capped cluster in HSE06-D3(BJ), ωB97M-V, r²SCAN+rVV10, in a triple-zeta basis, in our DFT code, 7 runs (7 to 39 atoms): 5 to 148 s each on 8 vCPUs (AMD EPYC, Intel Xeon).", "CCSD(T) of a molecule or a capped cluster in a triple-zeta basis, with MP2 in a quadruple-zeta one, in our DFT code, 2 runs (7 to 10 atoms): 8 to 18 s each on 8 vCPUs (AMD EPYC).", "CCSD(T) of a molecule or a capped cluster in a triple-zeta basis, with MP2 in a quadruple-zeta one, in our DFT code, 5 runs (29 to 39 atoms): 134 to 1,919 s each on 32 vCPUs (AMD EPYC, AMD EPYC 9755, Intel Xeon)."]}